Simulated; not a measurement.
{"formula": "OsSb2", "space_group": "Pnnm", "property": "refractive index and optical absorption", "method": {"name": "r²SCAN by independent particles, moved to HSE06's gap, without excitons, local fields, phonons or spin–orbit coupling", "program": "dft", "known_error": "In our tests on 54 crystals with direct gaps over 1.2 eV, it missed the refractive index measured below the gap by 3% on average, while Abbe numbers were about a quarter too high, and absorption near the edge was often only half the measured."}, "notes": ["If p, d or f levels of Os and Sb form a band edge, spin–orbit coupling mixes them, which can brighten a weak or forbidden transition, though not one that parity forbids, and can shrink the spread between polarisations.", "The onsets share the error of HSE06's gap. In our tests on 13 compounds of Ru, Rh or Os without moments, to which it gave under 2.3 eV, HSE06's gap was always wider than the measured one, by 0.35 eV on average.", "Coordinates of k are in the reciprocal axes of the conventional cell."], "caution": "Some of these results are doubtful; see the notes after them.", "values": {"refractive_index_at_long_wavelengths": 4.02, "electronic_permittivity": 16.1, "refractive_index_at_589_nm": 4.44, "refractive_index_at_589_nm_by_polarisation": {"along a": 4.82, "along b": 4.25, "along c": 4.29}, "birefringence_at_long_wavelengths": 0.584, "birefringence_at_589_nm": 0.564, "abbe_number": null, "onset_of_direct_absorption_at_1_per_μm_eV": 1.44, "onset_above_band_gap_eV": 0.62, "onset_of_direct_absorption_at_10_per_μm_eV": 1.71, "direct_absorption_at_589_nm_per_μm": 15, "efficiency_of_an_ideal_solar_cell_0.5_μm_thick_by_direct_absorption_percent": 14.8}, "structure": {"cell": {"a": 5.967, "b": 6.723, "c": 3.243}, "sites": [["Os", "2a", 0, 0, 0], ["Sb", "4g", 0.1819, 0.3589, 0]], "relaxed_in": "r²SCAN", "starting_structure": "a measured one from the Crystallography Open Database"}, "measured": ["The measured optical gap is 0.21 eV, at 298 K, by diffuse reflectance, taken here to be of the form with space group Pnnm (Bugaris et al.).", "A measured optical gap includes the effect of vibrations, which usually narrow it, by as much as 1 eV in the widest gaps. The exciton's binding lowers it too, and only some calculations include that. It can lie above a calculated one where the gap is indirect or forbidden, or where it is read from a Tauc plot, which depends on the kind of transition that is assumed."], "ground_state": {"method": "r²SCAN", "program": "dft", "energy_above_hull_meV_per_atom": 0, "magnetic_order": "none"}, "notes_on_the_results": {"notes": ["Every transition is moved up by 0.49 eV, which makes the least direct gap 1.44 eV, as in HSE06. The band gap in HSE06 is 0.82 eV, and without phonons nothing is absorbed between the two.", "The transition across r²SCAN's least direct gap, at a point near k = (0, 0.23, 0.25), is weak: its Kane energy 2|p|²/m is 0.31 eV, as a mean over polarisations (0.00 along a, 0.92 along b and 0.01 along c). The first transition at that point whose mean Kane energy is 1 eV or more lies 1.86 eV higher.", "Some polarisation reaches 1 per μm at 1.44 eV, and at 1.69 eV all of them do, a spread of 0.25 eV. By axis, it is first reached at 1.69 eV along a, 1.44 eV along b and 1.59 eV along c.", "Up to 8 eV, the mean ε₂, smoothed, has a peak of 31 at 4.4 eV.", "Light of 589 nm lies above the direct gap, so the index there is the real part of a complex one, which we haven't tested and which can change fast with the wavelength. The mean index rises by 0.1278 from 656 to 486 nm, for an Abbe number of 27.0, which doesn't count, since the crystal absorbs at or near those wavelengths.", "Sunlight (AM1.5G) offers 53.2 mA/cm² above the band gap of 0.82 eV, of which a film 500 nm thick on a mirror, with no reflection at its front, absorbs 30.7 by direct transitions. With only the radiative loss of a perfect absorber with that gap, a film's efficiency would be 14.8%. With so indirect a gap a real film also absorbs with a phonon's help, as silicon does, and could be far more efficient.", "Spin–orbit coupling, which is left out, narrows the least direct gap by 0.06 eV, and may move the onsets by as much.", "The remaining notes are on the crystal's structure and ground state.", "Without spin–orbit coupling, a narrow gap in r²SCAN of a compound of Sb, Te, Hg or Tl can be too wide as well as too narrow."]}, "run_times": {"this_property": ["HSE06 single point with band energies (6 atoms, 108 k-points, bands at 10 k-points): 12 s on 16 vCPUs (AMD EPYC).", "r²SCAN single point with independent-particle optics, 2 runs (6 atoms, 270 k-points): 16 s (1 k-point for the optics, 20 empty bands) and 6.5 min (36 empty bands) on 4 vCPUs (Intel Xeon).", "Together these used 30 vCPU-minutes."]}}